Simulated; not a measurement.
{"formula": "InAl3Sb4", "space_group": "P-43m", "property": "point defect", "of": {"defect": "Sb vacancy"}, "method": {"name": "r²SCAN+rVV10 supercell at one k-point, searched from several starting structures in PBEsol, corrected for its size, and set against HSE06's band edges", "program": "VASP 6.6.1, with our DFT code for the band edges and the permittivity, and pydefect 0.10.1 for the correction", "known_error": "Seven anion vacancies' levels were 0.6 eV from measured ones on average; formation energies were 0.5 eV off for Schottky and Frenkel pairs, nearly all in halides, and a like calculation of neutral oxygen vacancies was 0.8 eV off."}, "notes": ["Charges from +3 to −3 were calculated, in a supercell of 48 atoms whose images lie 10.8 Å apart. There, at one mean-value k-point, away from Γ, VASP relaxed 20 defect structures with PBEsol, and then, with r²SCAN+rVV10, the best at each charge that the defect held. A relaxation stops, often at its first step in the second functional, once it is predicted to gain under 4 meV more in the first or 8 meV in the second, and that gain is counted. One that runs out of steps may have up to 50 meV left. The size correction (after Kumagai and Oba) uses a static permittivity of 12.5.", "The remaining notes are on the crystal's structure and ground state.", "Without spin–orbit coupling, a narrow gap in r²SCAN+rVV10 of a compound of Sb, Te, Hg or Tl can be too wide as well as too narrow.", "With spin–orbit coupling a gap in r²SCAN+rVV10 is usually too narrow, so it needn't be nearer the real one than the gap without."], "caution": "Some of these results are doubtful; see the notes after them.", "values": {"host_band_gap_eV": 1.51, "stable_charges": [1, -1, -2, -3], "further_charges_may_be_stable": true, "transition_levels": [{"charges": "+1/-1", "above_valence_band_eV": 0.57, "below_conduction_band_eV": 0.94}, {"charges": "-1/-2", "above_valence_band_eV": 1.34, "below_conduction_band_eV": 0.16}, {"charges": "-2/-3", "above_valence_band_eV": 1.36, "below_conduction_band_eV": 0.14}], "formation_energy_with_fermi_level_at_valence_band_top_eV": {"+3": 2.9, "+2": 2.88, "+1": 2.49, "0": 3.07, "-1": 3.63, "-2": 4.97, "-3": 6.33}, "formation_energy_with_fermi_level_in_mid_gap_eV": 2.87, "growth_for_these_energies": {"favours_the_defect": "most", "chemical_potentials_from_elements_at_0_K_eV": {"Sb": -0.41}, "in_equilibrium_with": ["the phases into which the crystal would decompose, in its place", "elemental In", "solid AlSb from the Materials Project"]}, "opposite_growth": {"chemical_potentials_from_elements_at_0_K_eV": {"Sb": 0.0}, "in_equilibrium_with": ["the phases into which the crystal would decompose, in its place", "elemental Sb"], "adds_to_formation_energy_eV": 0.41}, "unpaired_electrons": {"+1": 0, "-1": 0, "-2": 1, "-3": 0}, "capture_of_a_carrier": {"charge_before": 1, "captures": "electron", "zero_phonon_line_eV": 0.93, "relaxation_energy_eV": 0.39, "mean_phonon_energy_meV": 12, "huang_rhys_factor": 32.1, "classical_barrier_to_nonradiative_capture_eV": 0.19, "emission_peak_if_radiative_eV": 0.54, "emission_width_at_300_K_eV": 0.34}}, "structure": {"cell": {"a": 6.245}, "sites": [["In", "1a", 0, 0, 0], ["Al", "3c", 0, 0.5, 0.5], ["Sb", "4e", 0.2582, 0.2582, 0.2582]], "relaxed_in": "r²SCAN+rVV10", "starting_structure": "an ordered model of a disordered alloy, made by putting other elements into a structure from the Materials Project or the Crystallography Open Database and relaxing it with the learned potential PET-OMat"}, "ground_state": {"method": "r²SCAN+rVV10", "program": "our DFT code", "energy_above_hull_meV_per_atom": 6, "magnetic_order": "none"}, "notes_on_the_results": {"notes": ["Aligned by the mean electrostatic potential, HSE06's valence-band top lies 0.18 eV below r²SCAN+rVV10's, and its conduction-band bottom 0.16 eV above r²SCAN+rVV10's, whose gap is 1.17 eV with the supercell's settings. These values leave out spin–orbit coupling, which narrows the ground state's gap by 0.21 eV. Unless it is said below, a deep level stays put while those edges move, so its depth changes by that edge's shift.", "The level (+1/−1) takes more than one electron at once, but there the charge 0 lies 0.01 eV higher, so near that a negative U isn't shown.", "At a charge of +1, its 3 nearest Al (at first 2.68 Å away) move by up to 0.5 Å outwards and 0.3 Å inwards, and its nearest In (at first 2.79 Å away) moves about 0.8 Å inwards. At a charge of −1, one In atom nearby moves 1.0 Å towards the site, and then has 3 Sb at 2.91 to 3.17 Å and 1 Al at 2.95 Å. At a charge of −2, with one unpaired electron and 36% of the atoms' spin on two Al and one In, one In atom nearby moves 1.2 Å towards the site, and then has 3 Al at 2.92 to 3.42 Å and 3 Sb at 2.95 to 3.19 Å. At a charge of −3, one In atom nearby moves 1.0 Å towards the site, and then has 3 Sb at 2.91 to 3.09 Å and 3 Al at 3.02 to 3.33 Å.", "At a charge of +3 it or the atoms near it can rearrange, but the best such structure that was found misses being stable by 0.41 eV where it comes nearest: its 3 nearest Al (at first 2.68 Å away) move about 0.6 Å outwards, and its nearest In (at first 2.79 Å away) moves about 0.45 Å outwards.", "These energies put the crystal 6 meV per atom above its competing phases of other formulas, which is within the functional's error, so it is taken as level with them, which narrows the chemical potentials' range or fixes them.", "At a charge of +1 the defect can capture an electron from the conduction-band bottom, which frees 0.93 eV. The atoms then move, by 7.8 amu^½ Å in mass-weighted distance, and give 0.39 eV to phonons, so the emission peaks at 0.54 eV. By the forces that set off that motion, the phonons' mean energy is 12 meV, and so the Huang–Rhys factor is 32. That makes the band 0.16 eV wide at half its height in the cold, and 0.34 eV at 300 K. The two states' parabolas cross 0.19 eV up, which is the classical barrier to capture without light. Any error in HSE06's gap passes into these energies. This capture is at the level (+1/0), 0.58 eV above the valence-band top and 0.93 eV below the conduction-band bottom. That isn't among the levels above, since the state at a charge of 0 misses being stable by 0.01 eV where it comes nearest. In that state, with one unpaired electron and 40% of the atoms' spin on two Al, one In atom nearby moves 1.2 Å towards the site, and then has 3 Sb at 2.95 to 3.13 Å and 2 Al at 3.08 to 3.16 Å. Stiff modes rule the phonons' mean energy, so the Huang–Rhys factor is a lower bound. In our tests in GaN, this method's emission peaks were 0.15 to 0.9 eV too low.", "That near the conduction-band bottom, and at so high a charge, (−1/−2) and (−2/−3) may not lie in the gap at all, given the error of the correction for the cell's size.", "The size correction reaches 1.7 eV, so the energy at a charge of −3 is less sure. The level (−2/−3) lies inside r²SCAN's own conduction band, and would leave the gap if it moved with that edge to HSE06's. The charge −2 is stable by only 0.01 eV, which is within this method's error, so it may not be stable at all. Only the nearest neighbours are listed, so longer bonds may be left out."]}, "run_times": {"this_property": ["Our DFT code, r²SCAN single point, 2 runs (8 atoms): 6 s (54 k-points) and 9 s (256 k-points) on 4 vCPUs (AMD EPYC).", "Our DFT code, r²SCAN single point with band energies, 3 runs (8 atoms): from 7 s (54 k-points, bands at 19 k-points) to 7 s (5×5×5 k-mesh, bands at 4 k-points) on 4 vCPUs (AMD EPYC), summing to 21 s.", "Our DFT code, HSE06 single point (8 atoms, 54 k-points): 21 s on 16 vCPUs (AMD EPYC).", "Our DFT code, r²SCAN DFPT Γ-point phonons, permittivity and Born charges with their ground state (8 atoms, 5×5×5 k-mesh, 7×7×7 k-mesh for the density and further k-points of its own for the field's response): 38 s on 16 vCPUs (AMD EPYC).", "pydefect, finite-size charge corrections, 24 runs: 2 to 3 s each on 4 vCPUs (AMD EPYC), summing to 52 s.", "Its runs, timed or not, include those on the perfect crystal, and any on an element, but not those behind its hull of competing phases."]}}